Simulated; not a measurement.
{"formula": "Bi2Te3", "space_group": "R-3m", "property": "relaxed structure and ground state", "method": {"name": "vdW-DF-cx", "program": "VASP 6.6.1", "in_general": "The crystal is relaxed with density functional theory in VASP, a plane-wave PAW code, using vdW-DF-cx, a nonlocal van der Waals functional, with spin. DFT starts from a learned potential's guess (PET-MAD or PET-OMat) where that lies near the starting structure, and from the starting structure too where the guess goes far. A few collinear magnetic orders are tried wherever a moment survives, and the relaxation keeps the starting symmetry unless such an order lowers it. All this is at 0 K, for perfectly ordered crystals, without zero-point energy, spin–orbit coupling or a Hubbard U. VASP gives the energies, forces and stresses, and our own optimiser moves the atoms and the cell, with the stress corrected for the finite cutoff.", "caveats": ["Spin–orbit coupling, which is left out, may narrow or close this gap. In our tests on 266 insulators with bismuth, pooled over methods from PBE and r²SCAN to hybrids and G₀W₀, it took 0.45 eV off the gap in the median, and up to 1.7."]}, "structure": {"cell": {"a": 4.386, "c": 30.832}, "sites": [["Bi", "6c", 0, 0, 0.3993], ["Te", "3a", 0, 0, 0], ["Te", "6c", 0, 0, 0.2112]], "relaxed_in": "vdW-DF-cx", "starting_structure": "a measured one from the Crystallography Open Database", "before_relaxation": {"space_group": "R-3m", "cell": {"a": 4.395, "c": 30.44}, "sites": [["Bi", "6c", 0, 0, 0.4005], ["Te", "3a", 0, 0, 0], ["Te", "6c", 0, 0, 0.2097]]}}, "values": {"volume_Å3_per_atom": 34.24, "density_g_per_cm3": 7.77, "formation_energy_eV_per_atom": -0.21, "band_gap_eV": 0.29, "least_direct_gap_eV": 0.29, "magnetic_order": "none"}, "measured": ["Measured at an unlisted temperature: a = 4.395 Å and c = 30.440 Å (Feutelais et al., Materials Research Bulletin, 1993; COD 9012064). The relaxed volume is 0.9% larger. In the measured cell, the relaxed fractional coordinates put every atom within 0.05 Å of its measured place."], "notes_on_the_results": {"notes": ["Relaxed Bi₂Te₃: space group R-3m, 5 atoms in the primitive cell, 34.24 Å³ per atom, 7.77 g/cm³", "Neighbours: Bi has 6 Te (3 at 3.07 and 3 at 3.25 Å) [BiTe₆ octahedron, angles 85 to 92°]. Te1 has 6 Bi at 3.25 Å. Te2 has 3 Bi at 3.07 Å.", "The strongest bonds, judged by their lengths, form layers, and the shortest contact between those is Te–Te at 3.74 Å.", "DFT ends in this structure both from the starting structure and from a learned potential's guess.", "Formation energy: −0.210 eV per atom, from rhombohedral Bi (space group R-3m) and trigonal Te (space group P3_121).", "Magnetism: no moments survive from a start with parallel spins.", "Band gap (vdW-DF-cx): 0.29 eV, direct, at Γ. Spin–orbit coupling, which is left out, may narrow or close this gap. In our tests on 266 insulators with bismuth, pooled over methods from PBE and r²SCAN to hybrids and G₀W₀, it took 0.45 eV off the gap in the median, and up to 1.7."]}, "run_times": {"this_calculation": ["VASP, vdW-DF-cx single point, 2 runs (5 atoms, spin-polarised, light settings): 24 s (32 k-points) and 31 s (49 k-points) on 16 vCPUs (AMD EPYC).", "The learned potential PET-OMat, finite-difference Hessian to precondition DFT's relaxation, 3 runs (5 atoms): 7 to 9 s each on 4 vCPUs, summing to 23 s.", "VASP, vdW-DF-cx relaxation, 3 runs (5 atoms): from 73 s (49 k-points, 4 steps) to 2.4 min (121 k-points, 5 steps) on 16 vCPUs, summing to 5.4 min.", "VASP, vdW-DF-cx single point with band energies (5 atoms, 121 k-points, bands at 127 k-points): 54 s on 16 vCPUs (AMD EPYC).", "Together these used 2.0 vCPU-hours."]}}